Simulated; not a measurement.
{"formula": "Ag3In3SnS8", "space_group": "R-3m", "property": "Mössbauer parameters", "of": {"nucleus": "119Sn"}, "method": {"name": "r²SCAN", "program": "dft", "known_error": "In our tests its isomer shifts missed 27 measured ones by 0.12 mm/s on average, and its splittings were typically a quarter off, and too large for tin(II)."}, "notes": ["The parameters are for atoms at rest. Velocities are for the γ ray of 23.87 keV. The splitting has the sign of eQVzz, for the excited level's tabulated quadrupole moment Q of −132 mb (Stone, IAEA, INDC(NDS)-0833, 2021).", "The isomer shift is against CaSnO₃ or SnO₂, from the density at the nucleus by a straight line that is fitted to the measured shifts of 27 sites. How well it ranks similar crystals hasn't been tested.", "Spin–orbit coupling is left out, which can move the gradients at and beside In and Sn. In our tests it moved some heavy elements' by next to nothing, and Bi's in Bi₂Se₃ by over half.", "The remaining notes are on the crystal's structure and ground state.", "r²SCAN puts Cu's and Ag's filled d levels too high, so such a compound's gap is typically 0.6 to 1.1 eV too narrow, and can close."], "values": {"sites": {"Sn": {"isomer_shift_mm_per_s": 1.13, "quadrupole_splitting_mm_per_s": 0.01, "Vzz_1e21_V_per_m2": -0.164, "asymmetry": 0, "Vzz_axis": "along c"}}}, "structure": {"cell": {"a": 7.538, "c": 19.303}, "sites": [["Ag", "9d", 0.5, 0, 0.5], ["In", "9e", 0.5, 0, 0], ["Sn", "3a", 0, 0, 0], ["S", "6c", 0, 0, 0.2581], ["S", "18h", 0.1612, 0.8388, 0.077]], "relaxed_in": "r²SCAN", "starting_structure": "a calculated one from the Alexandria database"}, "ground_state": {"method": "r²SCAN", "program": "dft", "energy_above_hull_meV_per_atom": 35, "magnetic_order": "none"}, "notes_on_the_results": {"notes": ["By Löwdin's projections, Sn's valence shell holds 1.17 s and 1.97 p electrons, of which the p orbital along the axis of Vzz holds 0.67 electrons, and the two across it 0.65 each on average. These counts move charge from anions to cations, so they compare only between sites with like neighbours, and to about 0.03 electron. In our tests an imbalance of under 0.2 electron followed the gradient poorly. In a few test crystals an s electron was worth about +3.6 mm/s of shift, and a p electron −0.4."]}, "run_times": {"this_property": ["r²SCAN single point with electric field gradients (15 atoms, 5×5×5 k-mesh): 13 s on 4 vCPUs (AMD EPYC).", "r²SCAN single point (15 atoms, 5×5×5 k-mesh): 18 s on 4 vCPUs (AMD EPYC).", "Together these used 2.1 vCPU-minutes."]}}